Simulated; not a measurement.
{"formula": "LaGaO3", "space_group": "R-3c", "property": "Seebeck coefficient against doping and temperature", "of": {"carriers": "holes"}, "method": {"name": "Boltzmann equation at a constant relaxation time, on HSE06's bands with spin–orbit coupling, as our own script fitted them to its levels and r²SCAN's", "program": "The DFT code and BoltzTraP2 26.3.1", "known_error": "In our only tests with gaps over 1 eV in r²SCAN, on three oxides and TiCoSb, whose gaps reach 2.2 eV, it fell short of all 14 measured coefficients, typically by a third."}, "notes": ["BoltzTraP2 interpolated the bands from 392 k-points that symmetry leaves distinct, and misses further points near the edges by about 4 meV.", "Each mass is that of one parabolic band with as many holes and the same conductivity or Seebeck coefficient.", "The values without an axis are for grains of all orientations side by side.", "While one sign of carrier conducts, the coefficient depends on how the relaxation time changes with energy, and not on its length. The second set of values has scattering in proportion to the density of states, which in doped crystals missed measurements by more, nearly always falling short, and sometimes had the wrong sign.", "Doping only moves the Fermi level in the static crystal's bands, which is crude at 10²¹ per cm³. Phonon drag and polarons are left out, and whether the crystal can be so doped or so heated isn't calculated.", "The remaining notes are on the crystal's structure and ground state.", "The gap in r²SCAN is typically 20 to 30% too narrow, by our tests."], "caution": "Some of these results are doubtful; see the notes after them.", "structure": {"cell": {"a": 5.531, "c": 13.351}, "sites": [["La", "6a", 0, 0, 0.25], ["Ga", "6b", 0, 0, 0], ["O", "18e", 0.4389, 0, 0.25]], "relaxed_in": "r²SCAN", "starting_structure": "a calculated one from the Materials Project"}, "values": {"net_doping_per_cm3": [1e+18, 1e+19, 1e+20, 1e+21], "seebeck_coefficient_microvolt_per_K": {"300 K": [748, 550, 352, 165], "600 K": [829, 631, 433, 238], "900 K": [874, 676, 477, 281]}, "seebeck_coefficient_with_scattering_by_density_of_states_microvolt_per_K": {"300 K": [694, 496, 301, 121], "600 K": [782, 583, 386, 194], "900 K": [834, 636, 438, 244]}, "seebeck_coefficient_by_axis_microvolt_per_K": {"a": {"300 K": [748, 550, 353, 167], "600 K": [836, 638, 440, 246], "900 K": [883, 685, 487, 291]}, "c": {"300 K": [748, 549, 352, 164], "600 K": [823, 624, 426, 231], "900 K": [864, 666, 468, 271]}}, "conductivity_over_relaxation_time_1e18_per_ohm_m_s": {"300 K": [0.019, 0.19, 1.9, 18], "600 K": [0.016, 0.16, 1.6, 15], "900 K": [0.013, 0.13, 1.3, 13]}, "conductivity_over_relaxation_time_by_axis_1e18_per_ohm_m_s": {"a": {"300 K": [0.013, 0.13, 1.3, 13], "600 K": [0.011, 0.11, 1.1, 11], "900 K": [0.0097, 0.097, 0.96, 9.4]}, "c": {"300 K": [0.031, 0.31, 3.1, 30], "600 K": [0.025, 0.25, 2.5, 24], "900 K": [0.02, 0.2, 2.0, 19]}}, "fermi_level_below_the_valence_band_top_eV": {"300 K": [-0.16, -0.1, -0.04, 0.03], "600 K": [-0.38, -0.26, -0.14, -0.01], "900 K": [-0.62, -0.44, -0.26, -0.08]}, "conductivity_mass_in_electron_masses": {"300 K": [1.5, 1.5, 1.5, 1.5], "600 K": [1.8, 1.8, 1.8, 1.9], "900 K": [2.2, 2.2, 2.2, 2.2]}, "seebeck_mass_in_electron_masses": {"300 K": [7.2, 7.2, 7.2, 7.0], "600 K": [6.7, 6.7, 6.7, 6.6], "900 K": [6.3, 6.3, 6.3, 6.3]}, "highest_power_factor_over_relaxation_time_1e10_W_per_m_K2_s": {"300 K": 50, "600 K": 85, "900 K": 100}, "doping_at_that_power_factor_per_cm3": {"300 K": 1e+21, "600 K": 1e+21, "900 K": 1e+21}, "seebeck_coefficient_at_that_power_factor_microvolt_per_K": {"300 K": 165, "600 K": 238, "900 K": 281}, "gap_of_these_bands_eV": 5.47}, "ground_state": {"method": "r²SCAN", "program": "dft", "energy_above_hull_meV_per_atom": 0, "magnetic_order": "none"}, "notes_on_the_results": {"notes": ["The bands are r²SCAN's, corrected by a fit to HSE06's own levels at 74 k-points. Near the edges the fit misses a point that is left out of it by about 8 meV, on average.", "The bands have a gap of 5.47 eV, against a gap of 4.45 eV in r²SCAN with spin–orbit coupling. HSE06 places f bands only roughly, so these results would be unreliable if the narrow f bands of La lay near a band edge, which this calculation doesn't tell.", "Within 0.3 eV of their top, the valence bands have maxima at a point near k = (0.35, 0.35, 0) (6 valleys), at Γ (one valley, 0.12 eV lower), at the zone-boundary point k = (0.5, 0, 0.5) (3 valleys, 0.15 eV lower), at Γ (one valley, shared by 2 bands, 0.18 eV lower) and further off at other points. Here k is in the reciprocal axes of the conventional cell. Valleys with a barrier of under 15 meV between them count as one.", "The highest power factor is sought among the dopings of 10¹⁷ to 10²¹ per cm³ that give the coefficient the carriers' own sign, and leave the Fermi level within 0.5 eV of the gap. At 300, 600 and 900 K it is still rising at one of those limits."]}, "run_times": {"this_property": ["r²SCAN+SOC single point with band energies, 5 runs (10 atoms, 80 k-points): from 23 s (bands at 44 k-points) to 47 s (bands at 108 k-points) on 16 vCPUs, summing to 2.9 min.", "r²SCAN+SOC single point with band energies, 2 runs (10 atoms, 80 k-points): 23 s (bands at 6 k-points) and 38 s (bands at 12 k-points) on 4 vCPUs.", "Gaussian-process model of a hybrid's correction to the bands, 4 runs: 3 to 6 s each on 4 vCPUs (Intel Xeon), summing to 16 s.", "HSE06+SOC single point with band energies, 3 runs (10 atoms, 3×3×3 k-mesh, light settings): from 5.3 min to 7.0 min (both of those: bands at 20 k-points) on 16 vCPUs (AMD EPYC), summing to 19 min.", "BoltzTraP2, band interpolation and Boltzmann transport (10 atoms, 11 bands, 392 irreducible k-points): 11 s on 4 vCPUs (Intel Xeon).", "BoltzTraP2, band interpolation and search for valleys (10 atoms, 11 bands, 392 irreducible k-points): 4 s on 4 vCPUs (Intel Xeon).", "Together these used 6.0 vCPU-hours."]}}